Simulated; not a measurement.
{"material": "amorphous SiO₂/largely crystalline HfO₂ with an oxide layer of 75% Tb and 25% Sc", "family": "dipole layers between amorphous silica and largely crystalline hafnia", "design": {"dopant": "Sc", "codopant": "Tb", "share": 75}, "added_cations_1e14_per_cm2": {"Sc": 1.81, "Tb": 5.44}, "method": "Learned potentials made this structure. NEP89 quenched the two films, and PET-MAD relaxed them, and then, with every mass set to 25 u, melted the middle of the stack at 5000 K, held it at 3200 K for 4.5 ps, cooled it to 1400 K in 9 ps and then to 100 K, and relaxed it. r²SCAN in our DFT code at 500 eV (PAW, Γ point, dipole correction) then relaxed it for up to 12 steps, towards 0.12 eV/Å. Atoms tagged 0 stayed where the potentials put them, and those tagged 2 moved as one body. The undoped stacks' and crystalline oxides' values were calculated beforehand in our DFT code, with the same PAW files. A threshold shift is the vacuum step of a blank, which is the same stack with a layer of HfO₂, less this stack's. The learned potential is poor for open 4f shells, so it melted Y in place of Tb, and only the DFT relaxation tells the two apart. There Tb is trivalent, with its 4f electrons held in the core, so their levels are left out of the gap.", "check_against_measurements": "This method missed its check: for six elements, differences between mean shifts were 0.32 V off, where 0.25 was allowed and predicting no change gives 0.44. That supports a large change's direction, and not its size. The other quantities are unchecked. Measured with Sc alone, in other stacks: −0.05 V for a whole film of its oxide, with fixed charge taken out (Adachi et al., ECS Transactions 11(4), 157, 2007). No measured shift was compared for Tb.", "limits": "There is no silicon channel, gate metal or fixed charge, and the layer was put at the interface by hand. The potentials have no explicit long-range electrostatics. PET-MAD's energies favour large dipoles more than r²SCAN's do, so it probably exaggerates differences between layers. The slab's free faces can set its gap. The melt's height is fixed by an assumed volume for each oxide, which the added thickness mostly repeats.", "note": "This is one small glass. Its step scatters from glass to glass by 0.6 to 1.2 V, depending on the layer, so only the mean of many is a prediction. A state's shares are as our DFT code divides it among the atoms, and another division would give other shares.", "caution": "Some of these results are doubtful; see the notes after them.", "zero_of_the_shifts": "The blank only adds HfO₂ to HfO₂, which should shift nothing, yet its vacuum step lies 0.26 ± 0.05 V from that of the stack with no layer, for an unknown cause. So the zero of these shifts is unsure by about that much, and those from the blank were mostly more negative than the measured ones. This layer's mean shift is negative from the blank and positive from the stack with no layer, so the calculation doesn't show which way it moves a threshold.", "threshold_shift_of_all_cells_V": {"mean": -0.254, "standard_error": 0.078, "cells": 127, "mean_from_the_stack_with_no_layer": 0.014}, "r2SCAN": {"vacuum_step_hafnia_less_silica_eV": -2.592, "slab_gap_eV": 3.631, "highest_filled_state_shares": {"O": 0.95, "Si": 0.04, "Hf": 0.0, "Sc": 0.0, "Tb": 0.01}, "lowest_empty_state_shares": {"O": 0.38, "Si": 0.0, "Hf": 0.61, "Sc": 0.0, "Tb": 0.0}, "threshold_shift_V": 0.206, "largest_force_left_eV_per_angstrom": 0.096, "dopants": {"Sc": {"effective_coordination_number": 4.82, "oxygen_bond_angstrom": 2.054, "share_of_its_oxygens_on_Si": 0.38, "share_of_its_oxygens_on_Hf": 0.62}, "Tb": {"effective_coordination_number": 5.25, "oxygen_bond_angstrom": 2.288, "share_of_its_oxygens_on_Si": 0.37, "share_of_its_oxygens_on_Hf": 0.63}}, "Si_O_Si_bridges": 42, "oxygens_on_one_Si": 13, "O_O_bonds": 0}, "structure_from_the_learned_potentials": {"cell_angstrom": [10.5, 10.5, 29.0], "elements": "O Si Si Si O O O Si O O O Si Si O Si O Si Si Si O Si O O Si O O O Si Si O O O O O Si O O Si O O Si O O O O Si O O Si O O O O Si O Si O O O Si Si O O Si O O O O O O O O Hf O O Hf O O O O Hf O O Hf Hf O Hf O O O Hf O Hf O O O O O Hf O Hf O O O Hf O O Hf O O Hf Hf O O Hf O O O O Hf Hf O O O O Hf O Hf O O Hf O O O Hf O O O Hf O Hf O O Hf O Sc O O O Tb O Tb O O Tb Sc Tb Tb O O O Tb O O", "tags": "11100011111001000110111001011001110001011000001100101011000001110010000121212211121221122211111221212111221211112122221122111122221211222222112111111111111111111111", "positions_angstrom": [[2.43, 4.931, 11.963], [3.912, 4.586, 11.378], [6.493, 7.29, 9.221], [1.159, 3.825, 5.998], [6.919, 7.622, 6.014], [6.469, 1.469, 6.236], [10.242, 4.109, 9.918], [1.67, 4.827, 13.391], [1.622, 1.246, 15.555], [7.706, 9.662, 10.731], [4.136, 7.641, 13.344], [8.874, 3.632, 6.324], [10.361, 4.846, 8.499], [4.077, 0.864, 10.95], [3.841, 4.795, 5.802], [1.033, 4.197, 7.585], [7.846, 0.888, 6.913], [8.164, 0.588, 10.084], [3.371, 10.034, 10.275], [4.77, 3.497, 5.403], [7.712, 8.194, 11.484], [9.864, 0.705, 10.196], [7.238, 3.761, 15.738], [8.081, 8.376, 6.898], [1.217, 0.791, 8.235], [0.098, 4.831, 13.133], [1.856, 8.238, 7.416], [5.971, 4.082, 19.528], [0.561, 10.436, 9.412], [8.982, 2.022, 6.617], [10.392, 9.069, 8.868], [7.538, 6.884, 10.468], [4.714, 5.99, 11.512], [8.953, 8.15, 12.47], [2.26, 1.358, 7.132], [3.602, 4.779, 7.401], [3.718, 9.927, 8.626], [1.752, 1.829, 14.047], [2.317, 4.683, 5.21], [7.848, 1.857, 10.985], [4.359, 1.633, 12.367], [7.567, 8.204, 8.457], [1.594, 2.268, 5.984], [10.159, 4.002, 5.372], [4.715, 6.122, 5.481], [6.066, 3.047, 6.286], [6.28, 8.069, 12.407], [3.597, 8.802, 11.308], [0.318, 7.854, 7.892], [0.245, 6.421, 8.665], [1.754, 10.205, 10.46], [8.157, 9.908, 6.357], [2.069, 3.437, 14.127], [4.162, 3.597, 8.344], [0.495, 1.434, 13.09], [4.772, 7.676, 11.626], [7.372, 3.883, 5.762], [3.384, 2.216, 7.945], [7.768, 0.681, 8.498], [3.17, 9.232, 7.249], [5.41, 7.195, 6.49], [3.946, 4.066, 9.854], [5.349, 7.992, 10.074], [2.662, 7.704, 14.077], [5.585, 6.609, 8.006], [2.811, 0.039, 6.356], [5.702, 1.2, 13.112], [9.612, 7.793, 6.771], [8.996, 4.578, 7.646], [4.389, 8.449, 6.558], [5.712, 3.369, 7.858], [9.632, 5.337, 19.783], [4.147, 0.053, 23.361], [4.459, 4.503, 19.844], [5.619, 0.054, 21.976], [3.269, 6.267, 16.595], [2.854, 8.811, 23.734], [8.139, 7.052, 21.782], [8.684, 3.118, 18.069], [9.511, 8.631, 19.611], [8.472, 10.312, 19.585], [8.142, 3.553, 21.783], [9.544, 1.43, 20.09], [4.147, 3.554, 23.364], [6.731, 5.306, 22.268], [9.685, 9.038, 15.645], [7.214, 1.892, 14.218], [5.614, 7.055, 21.974], [0.048, 1.803, 23.784], [0.047, 8.805, 23.787], [2.872, 10.406, 19.421], [9.539, 6.78, 17.759], [9.185, 3.342, 19.93], [6.647, 2.574, 19.743], [2.63, 4.604, 17.609], [2.894, 0.055, 21.776], [5.295, 8.802, 23.79], [5.014, 6.118, 15.638], [9.399, 3.553, 23.365], [2.569, 1.796, 19.975], [1.48, 5.308, 22.262], [1.72, 8.744, 20.036], [10.443, 4.381, 16.357], [4.285, 7.104, 18.09], [1.484, 1.806, 22.261], [0.363, 7.057, 21.972], [6.966, 0.038, 18.098], [6.734, 1.804, 22.27], [6.074, 9.068, 15.861], [0.623, 3.36, 18.919], [6.974, 2.394, 17.304], [8.363, 6.95, 19.484], [5.619, 3.555, 21.977], [6.962, 5.24, 20.126], [1.483, 8.806, 22.26], [0.368, 0.056, 21.971], [0.046, 5.305, 23.787], [5.292, 5.305, 23.79], [1.71, 6.992, 17.882], [2.669, 3.718, 19.515], [9.397, 7.054, 23.364], [8.145, 0.048, 21.784], [1.817, 5.456, 20.122], [4.268, 8.809, 19.925], [6.945, 7.19, 18.014], [5.666, 8.801, 18.445], [2.892, 3.556, 21.78], [9.402, 0.052, 23.363], [8.105, 5.306, 23.738], [8.108, 1.806, 23.739], [0.393, 5.299, 18.04], [2.852, 5.31, 23.733], [9.392, 10.479, 17.751], [5.974, 4.118, 17.889], [6.732, 8.804, 22.267], [2.887, 7.064, 21.778], [0.366, 3.556, 21.972], [2.855, 1.807, 23.733], [4.144, 7.056, 23.362], [5.296, 1.804, 23.79], [2.948, 7.21, 19.678], [3.053, 8.196, 15.608], [8.105, 8.804, 23.74], [8.029, 10.044, 16.116], [8.383, 3.213, 13.344], [6.647, 5.608, 16.606], [2.238, 6.071, 14.418], [4.406, 3.264, 12.209], [1.482, 0.084, 18.05], [10.108, 9.604, 13.521], [8.053, 0.065, 14.122], [9.054, 4.804, 14.7], [6.968, 8.794, 20.088], [3.205, 1.177, 13.508], [9.707, 2.879, 11.577], [6.03, 7.556, 14.468], [0.256, 8.741, 17.66], [4.164, 0.019, 15.711], [4.218, 10.262, 17.838], [8.452, 1.549, 16.049], [5.82, 1.445, 15.863], [0.115, 1.827, 17.231], [1.488, 8.541, 13.467], [7.578, 6.452, 15.019]]}, "structure_after_r2SCAN": {"cell_angstrom": [10.5, 10.5, 29.0], "elements": "O Si Si Si O O O Si O O O Si Si O Si O Si Si Si O Si O O Si O O O Si Si O O O O O Si O O Si O O Si O O O O Si O O Si O O O O Si O Si O O O Si Si O O Si O O O O O O O O Hf O O Hf O O O O Hf O O Hf Hf O Hf O O O Hf O Hf O O O O O Hf O Hf O O O Hf O O Hf O O Hf Hf O O Hf O O O O Hf Hf O O O O Hf O Hf O O Hf O O O Hf O O O Hf O Hf O O Hf O Sc O O O Tb O Tb O O Tb Sc Tb Tb O O O Tb O O", "tags": "11100011111001000110111001011001110001011000001100101011000001110010000121212211121221122211111221212111221211112122221122111122221211222222112111111111111111111111", "positions_angstrom": [[2.376, 4.996, 11.837], [3.882, 4.664, 11.321], [6.465, 7.304, 9.194], [1.159, 3.825, 5.998], [6.919, 7.622, 6.014], [6.469, 1.469, 6.236], [10.258, 4.103, 9.902], [1.562, 4.838, 13.22], [1.672, 1.244, 15.4], [7.761, 9.599, 10.738], [4.026, 7.625, 13.222], [8.874, 3.632, 6.324], [10.361, 4.846, 8.499], [3.982, 1.058, 10.777], [3.841, 4.795, 5.802], [1.033, 4.197, 7.585], [7.846, 0.888, 6.913], [8.15, 0.538, 10.074], [3.355, 10.139, 10.233], [4.77, 3.497, 5.403], [7.676, 8.115, 11.456], [9.846, 0.682, 10.194], [7.081, 3.641, 15.502], [8.081, 8.376, 6.898], [1.217, 0.791, 8.235], [0.001, 4.807, 12.955], [1.856, 8.238, 7.416], [5.768, 3.924, 19.262], [0.554, 10.436, 9.399], [8.982, 2.022, 6.617], [10.392, 9.069, 8.868], [7.456, 6.825, 10.438], [4.678, 6.062, 11.409], [8.913, 7.971, 12.429], [2.26, 1.358, 7.132], [3.602, 4.779, 7.401], [3.718, 9.927, 8.626], [1.713, 1.866, 13.902], [2.317, 4.683, 5.21], [7.794, 1.777, 10.997], [4.307, 1.738, 12.22], [7.567, 8.204, 8.457], [1.594, 2.268, 5.984], [10.159, 4.002, 5.372], [4.715, 6.122, 5.481], [6.066, 3.047, 6.286], [6.236, 8.07, 12.363], [3.691, 9.001, 11.327], [0.318, 7.854, 7.892], [0.245, 6.421, 8.665], [1.734, 10.204, 10.458], [8.157, 9.908, 6.357], [2.001, 3.475, 13.982], [4.162, 3.597, 8.344], [0.425, 1.461, 13.006], [4.744, 7.75, 11.55], [7.372, 3.883, 5.762], [3.384, 2.216, 7.945], [7.768, 0.681, 8.498], [3.17, 9.232, 7.249], [5.41, 7.195, 6.49], [3.928, 4.073, 9.836], [5.334, 8.065, 10.016], [2.549, 7.715, 13.924], [5.585, 6.609, 8.006], [2.811, 0.039, 6.356], [5.635, 1.204, 12.897], [9.612, 7.793, 6.771], [8.996, 4.578, 7.646], [4.389, 8.449, 6.558], [5.712, 3.369, 7.858], [9.484, 5.245, 19.52], [3.988, -0.078, 23.05], [4.28, 4.414, 19.593], [5.46, -0.077, 21.665], [3.107, 6.122, 16.33], [2.696, 8.68, 23.422], [7.98, 6.922, 21.47], [8.474, 3.071, 17.824], [9.354, 8.497, 19.298], [8.325, 10.195, 19.295], [7.984, 3.422, 21.472], [9.378, 1.324, 19.802], [3.988, 3.423, 23.052], [6.572, 5.176, 21.956], [9.575, 8.977, 15.372], [7.121, 1.884, 14.024], [5.455, 6.924, 21.662], [-0.111, 1.672, 23.473], [-0.111, 8.674, 23.475], [2.708, 10.295, 19.141], [9.364, 6.623, 17.436], [9.05, 3.244, 19.65], [6.393, 2.396, 19.487], [2.488, 4.462, 17.339], [2.735, -0.076, 21.464], [5.136, 8.672, 23.478], [4.842, 5.959, 15.384], [9.24, 3.422, 23.053], [2.335, 1.671, 19.719], [1.322, 5.177, 21.951], [1.562, 8.615, 19.734], [10.331, 4.2, 16.12], [4.133, 6.984, 17.803], [1.325, 1.675, 21.949], [0.204, 6.926, 21.66], [6.823, -0.005, 17.847], [6.575, 1.673, 21.958], [5.923, 8.97, 15.756], [0.454, 3.244, 18.652], [6.792, 2.216, 17.11], [8.199, 6.831, 19.174], [5.46, 3.424, 21.666], [6.807, 5.064, 19.816], [1.324, 8.675, 21.948], [0.209, -0.075, 21.659], [-0.113, 5.174, 23.475], [5.134, 5.174, 23.478], [1.553, 6.848, 17.609], [2.506, 3.59, 19.224], [9.238, 6.924, 23.052], [7.986, -0.083, 21.472], [1.652, 5.324, 19.82], [4.108, 8.688, 19.616], [6.764, 7.042, 17.756], [5.51, 8.699, 18.126], [2.733, 3.425, 21.468], [9.243, -0.079, 23.052], [7.946, 5.176, 23.426], [7.949, 1.675, 23.427], [0.237, 5.181, 17.777], [2.693, 5.179, 23.422], [9.245, 10.361, 17.486], [5.728, 3.92, 17.625], [6.574, 8.674, 21.956], [2.728, 6.933, 21.466], [0.208, 3.426, 21.66], [2.696, 1.676, 23.421], [3.985, 6.925, 23.051], [5.137, 1.673, 23.478], [2.802, 7.088, 19.372], [2.924, 8.161, 15.462], [7.946, 8.673, 23.428], [7.899, 9.955, 15.855], [8.297, 3.224, 13.198], [6.458, 5.418, 16.371], [2.07, 6.094, 14.256], [4.388, 3.375, 12.2], [1.338, -0.033, 17.762], [10.005, 9.599, 13.275], [7.931, 0.008, 13.907], [8.935, 4.811, 14.518], [6.813, 8.683, 19.779], [3.141, 1.241, 13.316], [9.672, 2.851, 11.51], [5.863, 7.472, 14.361], [0.124, 8.623, 17.372], [3.934, 0.011, 15.486], [4.088, 10.248, 17.618], [8.326, 1.461, 15.838], [5.685, 1.342, 15.621], [-0.038, 1.739, 16.96], [1.419, 8.586, 13.29], [7.402, 6.39, 14.879]]}, "notes_on_the_results": {"known_limit": "Where our DFT code holds a lanthanide's 4f shell in the core, it uses pslibrary's PAW files with an added f projector. That projector was set by agreement with VASP, so a repeat in VASP isn't wholly independent. "}, "run_times": ["melt and quench of 2 cells with the learned potential PET-MAD, 64 runs (164 atoms): 1,965 to 4,419 s each on 4 vCPUs (AMD EPYC, Intel Xeon).", "r²SCAN relaxation in our DFT code, 128 runs (164 atoms): 109 to 863 s each on 16 vCPUs (AMD EPYC, Intel Xeon).", "HSE06 single point in our DFT code, 4 runs (164 atoms): 542 to 845 s each on 16 vCPUs (AMD EPYC, Intel Xeon)."]}